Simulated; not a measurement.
{"property": "core-level binding energies and their shifts (XPS)", "surface": "Ru(0001), with a full layer of H in fcc hollows", "species": "Sn(NMe2)4 (tetrakis(dimethylamido)tin), after a reaction on the surface. It is split into C6H18N3Sn (bonded to the surface's Ru) and C2H7N (with H from the slab, with no bond to the surface). Within the adsorbate 1 Sn–N bond opened. Within the slab 5 Ru–H bonds opened and 2 Ru–H bonds formed.", "structure_from": "r²SCAN+rVV10 in our DFT code relaxed it, after a search with a learned potential. That search was for the whole adsorbate and met this product on the way, so other products may lie lower, and the barrier to it wasn't calculated. In that functional it lies at -2.25 eV from the clean slab and the free adsorbate.", "series": ["Core levels of the products of the adsorption of the compounds M(NMe2)4 on Ru(0001), with a full layer of H in fcc hollows, changing the central atom M", "Core levels of the products of the adsorption of Sn(NMe2)4 on Ru(0001), changing how the surface is ended"], "slab": "The slab was cut from the bulk crystal, with 4 atomic layers. The lowest 2 are held at the bulk's places. Here its cell has 64 Ru, 40 H, Sn, 8 C and 4 N in all, on 1.01 nm², which makes 0.99 of the added species per nm².", "definition": "A binding energy is the energy that takes one electron out of that atom's core shell, with the other electrons relaxed and the nuclei held, as in the main line of an X-ray photoelectron spectrum (XPS). It counts from the Fermi level. For a shift from a gas, the clean face's work function is added. A shift is this line less the other, so that a positive one is a higher binding energy. Its initial-state part is the change in the depth of the shell's Kohn–Sham level without a hole, and its final-state part is the rest, which is negative where the hole is better screened. Satellites, multiplets and vibrations are left out.", "method": "Plane-wave PAW DFT in VASP 6.6.1, in r²SCAN, RPBE and PBEsol, all on that one structure, with a cutoff of 450 eV, real-space projectors, Gaussian smearing of 0.15 eV, a shifted 3×3 mesh, and the Coulomb kernel cut off across the vacuum. The PAW files are Ru, H, Sn_d, C and N_GW. Each energy is the difference of two self-consistent total energies, with and without the hole (ΔSCF). The hole is spherical and has no spin, and the rest of the core is frozen. The runs have no spin. The electron goes to the Fermi level. Our own classical correction, for a charge and its mirror image with the calculated dipole, takes out the repulsion of the hole's periodic images. Charges are Bader's, from critic2, and count the hole's own. They're only a rough guide to a shift, since a hole makes its atom's basin swell, and the border between two atoms of one element moves easily. So a species' gain of Bader electrons overstates what the hole draws from the slab, most of all where its atom is bonded to the surface. A bond here is a distance within about 0.4 Å of the sum of two covalent radii.", "scale": "The calculation gives only differences, so each functional is made to match one measured line of each element, which no shift depends on: Sn 3d5/2 at 484.9 eV from the Fermi level in white tin (as given by the X-Ray Data Booklet); N 1s at 405.52 eV in NH3 gas (as given by Jana and Herbert, 2023); C 1s at 290.84 eV in CH4 gas (as given by Wang and Chong, 2025); Ru 3d5/2 at 280 eV from the Fermi level in ruthenium (as given by the X-Ray Data Booklet).", "known_errors": "Our lab check was on faces of metals, clean and with atoms or small molecules. r²SCAN missed 19 measured shifts of the substrate's own top atoms by 0.07 eV on average, or 20% of their mean size (RPBE by 0.06 eV and PBEsol by 0.06 eV), and by 0.1 at most, and had the right sign in 15 of the 15 of 0.2 eV or more. It missed 34 binding energies by 0.20 eV on average, or 0.05% (RPBE by 0.26 eV and PBEsol by 0.27 eV), and by 0.7 at most. In a change of those from one species or surface to another it missed by 0.29 eV, or 23% of the changes' mean size. That met our own marks. It had no case like this one, with such a species on this sort of substrate, so these values' errors may be larger. The scale of Sn is set in a metallic crystal, and carries over to other materials less well. On such scales r²SCAN's binding energies of gases were off from measurements by -0.1 to +0.1 eV for Sn, -1.2 to -0.3 eV for Ti, -1.1 to -0.3 eV for Cr, +0.3 to +0.4 eV for Fe and +0.2 to +0.9 eV for Co (at most 0.3%), and no other element was tested. A distance between such a line and another element's has that error too, and shifts between like compounds should be surer. On the molecules by which we chose the PAW files, r²SCAN's shifts differed on average from those of all-electron PySCF, whose whole core relaxes, by 0.03 eV for Sn (1%; 5 molecules; 0.17 eV in the final-state part alone), 0.04 eV for N (1%; 8 molecules; 0.02 eV in the final-state part alone), 0.05 eV for C (1%; 10 molecules; 0.03 eV in the final-state part alone) and 0.34 eV for Ru (5%; 3 molecules; 0.07 eV in the final-state part alone). In tests on Al, Cu or Ru, a line moved by 0.02 eV on average and 0.07 at most with the holes twice as far apart, at the same coverage (6 holes, in PBEsol); by 0.01 eV on average and 0.02 at most with a finer k-mesh (6 holes, in PBEsol); by 0.04 eV on average and 0.14 at most with a cutoff of 600 eV and exact projectors (6 holes, in r²SCAN). At the top of a tall species the holes' distance moved one by 0.11 eV. No thicker slab of a metal was tested. No shift of a surface species from a free molecule was checked against measurements, and such a one also has the error of the face's vacuum level. The lines are for this coverage, and include the field of the species in the other cells. In three PBEsol tests outside metals, a quarter of the coverage moved a line by 0.14 to 0.37 eV, or 14 to 27% of the species' change to the vacuum level. A line also depends on its structure: bonds 0.02 Å shorter moved one molecule's Hf 4f by 0.22 eV.", "substrate": {"about": "Its own lines are of a hole in a supercell of 96 atoms of the bulk crystal, at the slab's calculated lattice. The scales' crystals have lattices of their own, so even a pure metal's line can differ a little from the one that sets its scale.", "binding_energy_eV": {"Ru 3d5/2": {"r²SCAN": 279.99, "RPBE": 280.0, "PBEsol": 279.99}}, "clean_face's_work_function_eV": {"r²SCAN": 5.0, "RPBE": 4.84, "PBEsol": 5.03}, "work_function_with_the_species_in_r²SCAN_eV": 4.09}, "lines": [{"line": "Sn 3d5/2", "atom": "Sn1", "which_is": "Sn in C6H18N3Sn, bonded to 3 N, and to Ru of the surface", "atoms_like_it_with_itself": 1, "bond_lengths_ang": {"N": [2.05, 2.06, 2.27], "surface Ru": [2.73]}, "height_over_the_clean_face's_outermost_heavy_atom_ang": 2.8, "binding_energy_eV": {"r²SCAN": 485.25, "RPBE": 485.21, "PBEsol": 485.16}, "shifts": [{"from": "free Sn(NMe2)4's Sn bonded to 4 N", "eV": {"r²SCAN": -1.22, "RPBE": -1.28, "PBEsol": -1.14}, "initial-state_part_in_r²SCAN_eV": 1.02, "final-state_part_in_r²SCAN_eV": -2.24}], "in_r²SCAN": {"bader_charge_without_and_with_the_hole_e": [1.68, 1.75], "species'_gain_of_bader_electrons_with_the_hole": 0.85, "correction_for_the_hole's_images_already_included_eV": -0.02}}, {"line": "N 1s", "atom": "N2", "which_is": "N in C6H18N3Sn, bonded to 2 C and Sn, and to Ru of the surface", "atoms_like_it_with_itself": 1, "bond_lengths_ang": {"C": [1.47, 1.47], "Sn": [2.27], "surface Ru": [2.33]}, "height_over_the_clean_face's_outermost_heavy_atom_ang": 2.5, "binding_energy_eV": {"r²SCAN": 397.51, "RPBE": 397.59, "PBEsol": 397.79}, "shifts": [{"from": "free Sn(NMe2)4's N bonded to 2 C and Sn", "eV": {"r²SCAN": -0.87, "RPBE": -0.89, "PBEsol": -0.73}, "initial-state_part_in_r²SCAN_eV": 1.74, "final-state_part_in_r²SCAN_eV": -2.61}], "in_r²SCAN": {"bader_charge_without_and_with_the_hole_e": [-1.14, -1.16], "species'_gain_of_bader_electrons_with_the_hole": 0.7, "correction_for_the_hole's_images_already_included_eV": -0.02}}, {"line": "C 1s", "atom": "C3", "which_is": "C in C6H18N3Sn, bonded to 3 H and N", "atoms_like_it_with_itself": 6, "bond_lengths_ang": {"H": [1.09, 1.1, 1.1], "N": [1.44]}, "height_over_the_clean_face's_outermost_heavy_atom_ang": 5.5, "doubt": "With a hole in every cell the work function is under 2 eV, so the species probably draws too many electrons. In one such test, putting the holes twice as far apart cut those by 30%, and the line by 0.11 eV. The hole draws much of an electron from the slab, although it lies over 4 Å above the surface. That state may be weak in a spectrum, whose main line would then lie higher.", "binding_energy_eV": {"r²SCAN": 285.37, "RPBE": 285.44, "PBEsol": 285.4}, "shifts": [{"from": "free Sn(NMe2)4's C bonded to 3 H and N", "eV": {"r²SCAN": -0.59, "RPBE": -0.6, "PBEsol": -0.52}, "initial-state_part_in_r²SCAN_eV": 0.77, "final-state_part_in_r²SCAN_eV": -1.36}], "in_r²SCAN": {"bader_charge_without_and_with_the_hole_e": [0.39, -0.74], "species'_gain_of_bader_electrons_with_the_hole": 0.61, "range_of_the_like_atoms'_initial-state_shifts_from_this_one_eV": [-0.04, 0.09], "correction_for_the_hole's_images_already_included_eV": -0.28}}, {"line": "N 1s", "atom": "N4", "which_is": "N in C6H18N3Sn, bonded to 2 C and Sn", "atoms_like_it_with_itself": 2, "bond_lengths_ang": {"C": [1.44, 1.44], "Sn": [2.05]}, "height_over_the_clean_face's_outermost_heavy_atom_ang": 4.2, "doubt": "The hole draws much of an electron from the slab, although it lies over 4 Å above the surface. That state may be weak in a spectrum, whose main line would then lie higher.", "binding_energy_eV": {"r²SCAN": 397.36, "RPBE": 397.4, "PBEsol": 397.57}, "shifts": [{"from": "free Sn(NMe2)4's N bonded to 2 C and Sn", "eV": {"r²SCAN": -1.02, "RPBE": -1.08, "PBEsol": -0.95}, "initial-state_part_in_r²SCAN_eV": 0.64, "final-state_part_in_r²SCAN_eV": -1.66}], "in_r²SCAN": {"bader_charge_without_and_with_the_hole_e": [-1.29, -1.19], "species'_gain_of_bader_electrons_with_the_hole": 0.64, "range_of_the_like_atoms'_initial-state_shifts_from_this_one_eV": [0.0, 0.06], "correction_for_the_hole's_images_already_included_eV": -0.12}}, {"line": "N 1s", "atom": "N5", "which_is": "N in C2H7N (which has no bond to the surface), bonded to H and 2 C", "atoms_like_it_with_itself": 1, "bond_lengths_ang": {"H": [1.02], "C": [1.46, 1.46]}, "height_over_the_clean_face's_outermost_heavy_atom_ang": 3.3, "doubt": "The hole draws much of an electron from the slab, although its species has no bond to the surface. That state may be weak in a spectrum, whose main line would then lie higher.", "binding_energy_eV": {"r²SCAN": 398.73, "RPBE": 398.77, "PBEsol": 398.81}, "shifts": [{"from": "free Sn(NMe2)4's N bonded to 2 C and Sn", "eV": {"r²SCAN": 0.36, "RPBE": 0.29, "PBEsol": 0.29}, "initial-state_part_in_r²SCAN_eV": 1.66, "final-state_part_in_r²SCAN_eV": -1.3}], "in_r²SCAN": {"bader_charge_without_and_with_the_hole_e": [-1.18, -1.21], "species'_gain_of_bader_electrons_with_the_hole": 0.56, "correction_for_the_hole's_images_already_included_eV": -0.06}}, {"line": "C 1s", "atom": "C6", "which_is": "C in C2H7N (which has no bond to the surface), bonded to 3 H and N", "atoms_like_it_with_itself": 2, "bond_lengths_ang": {"H": [1.09, 1.09, 1.1], "N": [1.46]}, "height_over_the_clean_face's_outermost_heavy_atom_ang": 3.7, "doubt": "The hole draws much of an electron from the slab, although its species has no bond to the surface. That state may be weak in a spectrum, whose main line would then lie higher.", "binding_energy_eV": {"r²SCAN": 285.37, "RPBE": 285.4, "PBEsol": 285.34}, "shifts": [{"from": "free Sn(NMe2)4's C bonded to 3 H and N", "eV": {"r²SCAN": -0.59, "RPBE": -0.65, "PBEsol": -0.58}, "initial-state_part_in_r²SCAN_eV": 0.96, "final-state_part_in_r²SCAN_eV": -1.55}], "in_r²SCAN": {"bader_charge_without_and_with_the_hole_e": [0.34, -0.8], "species'_gain_of_bader_electrons_with_the_hole": 0.5, "range_of_the_like_atoms'_initial-state_shifts_from_this_one_eV": [0.0, 0.06], "correction_for_the_hole's_images_already_included_eV": -0.09}}, {"line": "Ru 3d5/2", "atom": "Ru7", "which_is": "surface Ru bonded to 2 H and 9 Ru, and to Sn of the species", "atoms_like_it_with_itself": 1, "bond_lengths_ang": {"H": [1.8, 1.82], "Ru": "2.64 to 2.77", "species Sn": [2.73]}, "height_over_the_clean_face's_outermost_heavy_atom_ang": 0.1, "binding_energy_eV": {"r²SCAN": 279.79, "RPBE": 279.8, "PBEsol": 279.78}, "shifts": [{"from": "the substrate's own line", "eV": {"r²SCAN": -0.2, "RPBE": -0.2, "PBEsol": -0.21}, "initial-state_part_in_r²SCAN_eV": -0.22, "final-state_part_in_r²SCAN_eV": 0.02}], "in_r²SCAN": {"bader_charge_without_and_with_the_hole_e": [-0.01, -0.31], "correction_for_the_hole's_images_already_included_eV": 0.0}}, {"line": "Ru 3d5/2", "atom": "Ru8", "which_is": "surface Ru bonded to 2 H and 9 Ru", "atoms_like_it_with_itself": 1, "bond_lengths_ang": {"H": [1.85, 1.86], "Ru": "2.59 to 2.73"}, "height_over_the_clean_face's_outermost_heavy_atom_ang": 0.0, "binding_energy_eV": {"r²SCAN": 279.7, "RPBE": 279.71, "PBEsol": 279.71}, "shifts": [{"from": "the substrate's own line", "eV": {"r²SCAN": -0.3, "RPBE": -0.28, "PBEsol": -0.29}, "initial-state_part_in_r²SCAN_eV": -0.22, "final-state_part_in_r²SCAN_eV": -0.08}], "in_r²SCAN": {"bader_charge_without_and_with_the_hole_e": [0.12, -0.19], "correction_for_the_hole's_images_already_included_eV": 0.0}}, {"line": "Ru 3d5/2", "atom": "Ru9", "which_is": "surface Ru bonded to 2 H and 9 Ru, and to N of the species", "atoms_like_it_with_itself": 1, "bond_lengths_ang": {"H": [1.82, 1.83], "Ru": "2.63 to 2.80", "species N": [2.33]}, "height_over_the_clean_face's_outermost_heavy_atom_ang": 0.2, "binding_energy_eV": {"r²SCAN": 279.94, "RPBE": 279.94, "PBEsol": 279.93}, "shifts": [{"from": "the substrate's own line", "eV": {"r²SCAN": -0.06, "RPBE": -0.06, "PBEsol": -0.06}, "initial-state_part_in_r²SCAN_eV": -0.01, "final-state_part_in_r²SCAN_eV": -0.05}], "in_r²SCAN": {"bader_charge_without_and_with_the_hole_e": [0.27, -0.04], "correction_for_the_hole's_images_already_included_eV": 0.0}}], "agreement_of_the_functionals": {"shifts_whose_sign_they_agree_on": 8, "shifts_whose_sign_they_disagree_on": 0, "other_shifts_within_0.1_eV_of_zero_in_one_or_more": 1, "their_mean_span": "0.08 eV, or 13% of the shifts' mean size"}, "clean_face's_top_atoms'_binding_energies_in_r²SCAN_eV": ["Ru bonded to 3 H and 9 Ru, 0.0 Å deep: 279.77", "Ru bonded to 12 Ru, 2.1 Å deep: 280.10"], "structure": {"about": "In Å, with z along the outward normal. The atoms with lines are numbered, and the rest of the species and the slab's nearest atoms follow.", "cell_ang": [[10.788, 0.0, 0.0], [-5.394, 9.343, 0.0], [0.0, 0.0, 23.0]], "atoms": ["Sn1 0.00 0.00 0.00", "N2 1.26 -1.86 -0.32", "C3 -1.47 -0.41 2.66", "N4 -1.23 -0.94 1.34", "N5 -1.63 2.13 0.50", "C6 -3.00 1.79 0.88", "Ru7 -0.25 0.27 -2.70", "Ru8 2.39 0.28 -2.86", "Ru9 1.10 -2.00 -2.64", "H -1.66 2.41 -0.48", "C -2.17 -1.97 0.99", "H -2.01 -2.32 -0.04", "H -3.21 -1.62 1.05", "H -2.08 -2.85 1.65", "H -0.94 0.53 2.81", "H -1.13 -1.11 3.44", "H -2.54 -0.24 2.84", "C 2.00 2.16 0.92", "N 1.21 1.02 1.31", "C 1.73 0.40 2.52", "H 1.57 2.66 0.05", "H 3.05 1.90 0.66", "H 2.05 2.89 1.74", "H 1.60 1.08 3.38", "H 1.21 -0.53 2.75", "H 2.81 0.18 2.45", "C -1.13 3.28 1.26", "H -1.88 4.08 1.32", "H -0.87 2.97 2.28", "H -0.24 3.68 0.79", "H -3.05 1.67 1.97", "H -3.29 0.84 0.42", "H -3.71 2.56 0.58", "C 0.81 -3.10 0.34", "C 2.59 -1.59 0.22", "H -0.17 -3.42 -0.01", "H 0.76 -2.94 1.42", "H 1.52 -3.91 0.13", "H 2.93 -0.58 -0.02", "H 3.34 -2.30 -0.16", "H 2.57 -1.69 1.31", "H -0.30 1.86 -1.87", "H -1.67 -0.47 -1.83", "H 2.47 -2.94 -1.89", "H -0.34 -2.85 -1.91", "H 2.43 1.83 -1.85", "H 3.78 -0.47 -1.88", "H -3.00 1.83 -1.87", "H -3.01 -2.85 -1.83", "H 3.77 -5.16 -1.80", "H 1.07 -5.16 -1.83", "Ru -1.65 2.65 -2.88", "H 1.06 4.19 -1.82", "H 5.14 -2.85 -1.83", "Ru 3.74 1.06 -4.93", "Ru 1.05 1.05 -4.95", "Ru 2.39 -1.27 -4.94", "Ru 3.77 -2.06 -2.88", "Ru 1.07 2.62 -2.87", "Ru -0.28 -1.27 -4.92", "Ru 3.77 2.64 -2.85", "Ru 5.12 0.28 -2.86", "Ru -1.66 -2.07 -2.86", "Ru -1.64 1.06 -4.95", "Ru 2.43 -4.42 -2.87"]}, "run_times": ["the ground state of a slab in VASP, in PBEsol and then RPBE and then r²SCAN (117 atoms): 3,607 s on 16 vCPUs (AMD EPYC).", "a core hole of a slab in VASP, in PBEsol and then RPBE and then r²SCAN, 9 runs (117 atoms): 1,228 to 3,020 s each on 16 vCPUs (AMD EPYC, Intel Xeon)."]}